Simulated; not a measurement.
{"formula": "SrYB12", "space_group": "Fm-3m", "property": "plasma frequency and Fermi velocity", "method": {"name": "r²SCAN", "program": "The DFT code and BoltzTraP2 26.3.1", "known_error": "In our tests on 28 metals, its plasma frequencies missed the measured ones by 13% in the median and were mostly too high, most of all in the magnets Fe and FeSn, at 1.7 and 2.6 times the measured."}, "notes": ["BoltzTraP2 interpolated the bands from 145 irreducible k-points. The sums over the Fermi surface are at 300 K, without spin–orbit coupling. The plasma frequency is Drude's, unscreened. All electrons are taken to have one mean free path λ, which isn't calculated. Correlations that make electrons heavier are left out."], "values": {"plasma_frequency_eV": 4.04, "rms_fermi_velocity_1e5_m_per_s": 9.41, "resistivity_times_mean_free_path_1e-16_ohm_m2": 28.6}, "structure": {"cell": {"a": 8.266}, "sites": [["Sr", "4a", 0, 0, 0], ["Y", "4b", 0.5, 0.5, 0.5], ["B", "48g", 0.1003, 0.25, 0.25]], "relaxed_in": "r²SCAN", "starting_structure": "a calculated one from the Alexandria database"}, "ground_state": {"method": "r²SCAN", "program": "dft", "energy_above_hull_meV_per_atom": 2, "magnetic_order": "none"}, "notes_on_the_results": {"notes": ["On their own k-mesh, these sums have 0.071 states per eV and atom at the Fermi level."]}, "run_times": {"this_property": ["r²SCAN single point with band energies, 2 runs (14 atoms, 7×7×7 k-mesh): 6 s (bands at 56 k-points) and 8 s (bands at 29 k-points) on 4 vCPUs (AMD EPYC).", "r²SCAN single point with band energies, 3 runs (14 atoms, 7×7×7 k-mesh): from 5 s (bands at 145 k-points) to 7 s (bands at 320 k-points) on 16 vCPUs (AMD EPYC), summing to 19 s.", "BoltzTraP2, band interpolation and Boltzmann transport, 3 runs (14 atoms, 2 bands): from 8 s (29 irreducible k-points) to 8 s (145 irreducible k-points) on 4 vCPUs (AMD EPYC), summing to 24 s.", "Together these used 7.6 vCPU-minutes."]}}